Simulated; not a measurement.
{"formula": "Ca2LaTaN4", "space_group": "Pmn2_1", "property": "lattice thermal conductivity", "of": {"temperature_K": 300}, "method": {"name": "the phonons' Boltzmann equation with three-phonon, four-phonon and isotope scattering, and wave-like tunnelling between branches, on forces from r²SCAN", "program": "The DFT code, phono3py 4.13 and FourPhonon 1.3, with our own scripts for the force constants", "known_error": "In our test of r²SCAN near 300 K on 44 crystals that are bonded in three dimensions, it lay typically 13% above single crystals' measured values and 50% above polycrystals', and one in ten was off by a factor of 2."}, "notes": ["The crystal is taken as perfectly ordered, and any mixing of its elements on one kind of site, as in a solid solution, would usually lower the conductivity, and greatly if their masses differ widely.", "The conductivity is a mean over directions, for the perfect lattice as it is at 0 K, whether or not that survives to this temperature.", "The force constants were fitted to the forces in 86 randomly displaced supercells, with Born charges found by perturbation theory with r²SCAN.", "The strongest bonds set the cubic forces' share, which says little of a loosely held atom.", "The carriers' medians are weighted by the heat that each mode carries, and that of the free path needn't be the product of the other two. These medians follow whichever modes still carry the heat, so more scattering can raise them.", "Branches are counted from the lowest at each wavevector.", "The phonons' mesh has 441 wavevectors, and a listed mode's share of the heat is that of all its equivalent wavevectors together. The modes nearest Γ also stand for the longer waves that the mesh misses, so their shares, and those of the lowest frequencies, depend on the mesh.", "Tunnelling between branches is in the conductivity, and is left out of the shares of the heat and of the medians.", "An element's sites are numbered in the order in which the structure lists them.", "Wavevectors q are in the reciprocal axes of the conventional cell.", "The values leave out spin–orbit coupling.", "The remaining notes are on the crystal's structure and ground state.", "The gap in r²SCAN is typically 20 to 30% too narrow, by our tests."], "structure": {"cell": {"a": 7.709, "b": 6.746, "c": 5.414}, "sites": [["Ca", "4b", 0.2468, 0.1661, 0], ["La", "2a", 0, 0.3498, 0.4983], ["Ta", "2a", 0, 0.6813, 0.0288], ["N", "2a", 0, 0.3929, 0.9641], ["N", "2a", 0, 0.6822, 0.3834], ["N", "4b", 0.2187, 0.8173, 0.9446]], "relaxed_in": "r²SCAN", "starting_structure": "a calculated one from the Alexandria database"}, "values": {"conductivity_W_per_m_K": 9.3, "conductivity_by_axis_W_per_m_K": {"a": 10, "b": 6.5, "c": 12}, "isotopically_pure_conductivity_W_per_m_K": 9.4, "conductivity_in_100_nm_grains_W_per_m_K": 5.2, "conductivity_by_axis_within_one_100_nm_grain_W_per_m_K": {"a": 5.8, "b": 3.2, "c": 6.7}, "frequency_below_which_heat_is_carried_in_100_nm_grains_cm-1": {"50%": 65, "90%": 199}, "percent_of_heat_by_the_lowest_three_branches_in_100_nm_grains": 57, "lattice_thermal_diffusivity_mm2_per_s": 5.0, "isochoric_heat_capacity_MJ_per_m3_K": 1.86, "heat_carriers": {"median_free_path_nm": 68, "median_speed_km_per_s": 2.7, "median_lifetime_ps": 26, "percent_of_heat_capacity_that_carries_half_the_heat": 1.2}, "frequency_below_which_heat_is_carried_cm-1": {"50%": 49, "90%": 145}, "percent_of_heat_by_frequency_cm-1": {"0 to 25": 15, "25 to 50": 36, "50 to 75": 25, "75 to 100": 7, "100 to 125": 5, "125 to 150": 3, "150 to 175": 2, "175 to 200": 2, "200 to 225": 2, "over 225": 4}, "percent_of_heat_by_branch": {"1": 22, "2": 32, "3": 20, "4": 5, "5": 3, "6": 2, "7 to 48": 16}, "modes_that_carry_the_most_heat": [{"branch": 2, "at": "q = (0, 1/7, 0)", "equivalent_wavevectors": 2, "frequency_cm-1": 23, "speed_km_per_s": 3.2, "lifetime_ps": 190, "percent_of_heat": 2.9}, {"branch": 2, "at": "q = (1/7, 0, 0)", "equivalent_wavevectors": 2, "frequency_cm-1": 20, "speed_km_per_s": 3.2, "lifetime_ps": 220, "percent_of_heat": 2.6}, {"branch": 1, "at": "q = (0, 0, 1/9)", "equivalent_wavevectors": 2, "frequency_cm-1": 22, "speed_km_per_s": 3.1, "lifetime_ps": 180, "percent_of_heat": 2.6}, {"branch": 3, "at": "q = (1/7, 1/7, 1/9)", "equivalent_wavevectors": 8, "frequency_cm-1": 61, "speed_km_per_s": 4.7, "lifetime_ps": 28, "percent_of_heat": 2.5}, {"branch": 2, "at": "q = (1/7, 1/7, 0)", "equivalent_wavevectors": 4, "frequency_cm-1": 30, "speed_km_per_s": 3.1, "lifetime_ps": 98, "percent_of_heat": 2.3}, {"branch": 2, "at": "q = (1/7, 1/7, 1/9)", "equivalent_wavevectors": 8, "frequency_cm-1": 29, "speed_km_per_s": 2.9, "lifetime_ps": 66, "percent_of_heat": 2.3}, {"branch": 3, "at": "q = (1/7, 0, 0)", "equivalent_wavevectors": 2, "frequency_cm-1": 32, "speed_km_per_s": 5.0, "lifetime_ps": 73, "percent_of_heat": 2.3}, {"branch": 3, "at": "q = (1/7, 0, 1/9)", "equivalent_wavevectors": 4, "frequency_cm-1": 49, "speed_km_per_s": 5.2, "lifetime_ps": 36, "percent_of_heat": 2.3}], "heat_capacity_weighted_anharmonic_linewidth_percent_of_frequency": 1.4, "cubic_forces_at_classical_thermal_displacements_percent_of_harmonic": 15, "four_phonon_percent_of_heat_carrying_phonons_scattering": 4, "tunnelling_percent_of_conductivity": 2}, "ground_state": {"method": "r²SCAN", "program": "dft", "energy_above_hull_meV_per_atom": 0, "magnetic_order": "none"}, "notes_on_the_results": {"notes": ["The conductivity would be 4% higher without four-phonon scattering, and 2% lower in the relaxation-time approximation.", "Our own correction for the longest sound waves, which phono3py's mesh samples poorly, gives 13% of the conductivity.", "The grains' walls are taken to scatter every phonon. The conductivity in grains includes 0.19 W/(m K) of tunnelling, which was calculated again with the walls' scattering added to the modes' widths. The values by axis within one grain include tunnelling.", "By the fitted force constants, the lowest optical mode at Γ is 64 cm⁻¹, moving the atoms mostly along a, with 48% of its kinetic energy on La, 31% on Ta and 13% on N; and the lowest mode of the waves that double the cell, at q = (0, 1/2, 0), is 28 cm⁻¹, moving the atoms mostly along a, with 57% of its kinetic energy on La, 21% on Ca and 15% on N (11% on N3). Under 40 cm⁻¹ the fit can be off by tens of cm⁻¹, and can hide a weak instability. A mode can be low because its atoms are heavy, so these shares needn't show which atom is held most loosely.", "A separate calculation of its harmonic spectrum, by frozen waves, found no imaginary mode at its own wavevectors."]}, "run_times": {"this_property": ["Drawing of randomly displaced supercells: 1 s on 4 vCPUs (AMD EPYC).", "r²SCAN single point, 82 runs: from 9 s (64 atoms, 4 k-points) to 26 s (80 atoms, 2×2×2 k-mesh) on 16 vCPUs (AMD EPYC), summing to 18 min.", "r²SCAN single point, 8 runs: from 18 s (48 atoms, 4 k-points) to 27 s (80 atoms, 2 k-points) on 4 vCPUs (AMD EPYC), summing to 2.9 min.", "r²SCAN DFPT permittivity and Born charges with their ground state (16 atoms, 48 k-points, further k-points of its own for the field's response): 27 s on 16 vCPUs (AMD EPYC).", "phono3py and FourPhonon, phonon Boltzmann transport with three-phonon scattering and randomly sampled four-phonon processes, after a fit of force constants to given forces (16 atoms, 441 three-phonon q-points): 3.6 min on 16 vCPUs (AMD EPYC).", "Together these used 6.2 vCPU-hours."]}}